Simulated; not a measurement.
{"formula": "Sr2ZnIn2", "space_group": "C2/m", "property": "electric field gradients and quadrupole couplings", "method": {"name": "r²SCAN", "program": "dft", "known_error": "In our tests on 74 crystals, 83 quadrupole couplings of various elements lay typically 10% from the measured ones, and within 25% four times in five, though small ones can be far off."}, "notes": ["The gradients are for atoms at rest. Vzz is the tensor's principal value of largest size. A coupling is the size of eQVzz/h, for the isotope's tabulated quadrupole moment Q (Stone, IAEA, INDC(NDS)-0833, 2021). A site's number counts its element's sites in the structure's order.", "Spin–orbit coupling is left out, which can move the gradients at and beside In. In our tests it moved some heavy elements' by next to nothing, and Bi's in Bi₂Se₃ by over half."], "caution": "Some of these results are doubtful; see the notes after them.", "structure": {"cell": {"a": 11.9, "b": 4.804, "c": 12.035, "beta": 118.06}, "sites": [["Sr", "4i", 0.0164, 0, 0.339], ["Sr", "4i", 0.1921, 0, 0.1094], ["Zn", "4i", 0.2767, 0, 0.6542], ["In", "4i", 0.3492, 0, 0.4371], ["In", "4i", 0.488, 0, 0.121]], "relaxed_in": "r²SCAN", "starting_structure": "a calculated one from the Alexandria database"}, "values": {"sites": {"Sr1": {"Vzz_1e21_V_per_m2": 2.6, "asymmetry": 0.08, "isotope": "87Sr", "quadrupole_coupling_size_MHz": 19.2, "highest_NQR_line_MHz": 3.19}, "Sr2": {"Vzz_1e21_V_per_m2": 2.08, "asymmetry": 0.31, "isotope": "87Sr", "quadrupole_coupling_size_MHz": 15.4, "highest_NQR_line_MHz": 2.54}, "Zn": {"Vzz_1e21_V_per_m2": 3.92, "asymmetry": 0.07, "isotope": "67Zn", "quadrupole_coupling_size_MHz": 11.6, "highest_NQR_line_MHz": 3.47}, "In1": {"Vzz_1e21_V_per_m2": 9.02, "asymmetry": 0.97, "Vzz_axis": "at 81° to its shortest bond (to Zn)", "isotope": "115In", "quadrupole_coupling_size_MHz": 168, "highest_NQR_line_MHz": 25.8}, "In2": {"Vzz_1e21_V_per_m2": -4.72, "asymmetry": 0.88, "Vzz_axis": "at 32° to its shortest bond (to Zn)", "isotope": "115In", "quadrupole_coupling_size_MHz": 88.2, "highest_NQR_line_MHz": 13.7}}}, "ground_state": {"method": "r²SCAN", "program": "dft", "energy_above_hull_meV_per_atom": 26, "magnetic_order": "none"}, "notes_on_the_results": {"notes": ["By Löwdin's projections, In1's p orbital along the axis of Vzz holds 0.78 electrons, and the two across it 0.91 each on average; In2's p orbital along the axis of Vzz holds 0.94 electrons, and the two across it 0.80 each on average. These counts move charge from anions to cations, so they compare only between sites with like neighbours, and to about 0.03 electron. In our tests an imbalance of under 0.2 electron followed the gradient poorly.", "At Sr1, Sr2 and Zn, a coarser mesh of k-points may change the gradient by up to a quarter, or by 0.04 × 10²¹ V/m² where it is small.", "Where the asymmetry is near 1, Vzz's sign and axis say little."]}, "run_times": {"this_property": ["r²SCAN single point with electric field gradients, 2 runs (10 atoms): 24 s (756 k-points) and 51 s (1,512 k-points) on 16 vCPUs (AMD EPYC).", "r²SCAN single point (10 atoms, 300 k-points): 14 s on 16 vCPUs (AMD EPYC).", "Together these used 24 vCPU-minutes."]}}